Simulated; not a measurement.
{"formula": "Na4(AsO4)(OH)", "space_group": "Pnma", "property": "elastic stiffness", "method": {"name": "r²SCAN, from the stresses under strains of about 1% with the atoms relaxed, at 0 K", "program": "dft", "known_error": "In our tests of r²SCAN on semiconductors and insulators without moments, the bulk modulus was typically 6% from the measured one (167 crystals), and the shear modulus 4%, mostly too high (57)."}, "notes": ["The constants are the independent ones, in Voigt's notation, with x along a and y in the plane of a and b.", "The first three moduli are a polycrystal's, as Hill's means of Reuss's and Voigt's bounds, and they give the sound speeds and the Debye temperature. The hydrostatic bulk modulus is a single crystal's, in the limit of zero pressure. The minimum conductivity is Cahill's estimate of what vibrations alone would carry in the same solid fully disordered, at high temperature, and isn't the crystal's.", "An elastically stable crystal can still have unstable vibrations.", "The remaining notes are on the crystal's structure and ground state.", "The gap in r²SCAN is typically 20 to 30% too narrow, by our tests."], "structure": {"cell": {"a": 8.899, "b": 7.38, "c": 8.23}, "sites": [["Na", "4a", 0, 0, 0], ["Na", "4c", 0.1285, 0.25, 0.2609], ["Na", "8d", 0.1281, 0.5147, 0.6526], ["H", "4c", 0.3353, 0.25, 0.4518], ["As", "4c", 0.3618, 0.25, 0.8516], ["O", "4c", 0.0155, 0.25, 0.5233], ["O", "4c", 0.2073, 0.25, 0.9715], ["O", "4c", 0.3838, 0.25, 0.3472], ["O", "8d", 0.1297, 0.5622, 0.2349]], "relaxed_in": "r²SCAN", "starting_structure": "a calculated one from the Materials Project"}, "values": {"bulk_modulus_GPa": 51.3, "shear_modulus_GPa": 29.6, "young_modulus_GPa": 74.5, "poisson_ratio": 0.26, "elastically_stable": true, "elastic_constants_GPa": {"C11": 78.2, "C12": 32.0, "C13": 29.6, "C22": 107, "C23": 34.4, "C33": 89.0, "C44": 33.4, "C55": 23.6, "C66": 33.4}, "density_g_per_cm3": 3.05, "hydrostatic_bulk_modulus_GPa": 50.8, "bulk_modulus_bounds_GPa": [50.8, 51.8], "shear_modulus_bounds_GPa": [29.2, 29.9], "universal_anisotropy_index": 0.14, "bulk_over_shear_modulus": 1.73, "young_moduli_along_x_y_z_GPa": [63.8, 87.3, 72.5], "linear_compressibilities_along_x_y_z_per_TPa": [8.34, 4.73, 6.63], "longitudinal_sound_speed_km_per_s": 5.46, "transverse_sound_speed_km_per_s": 3.12, "mean_sound_speed_km_per_s": 3.46, "debye_temperature_K": 447, "minimum_lattice_thermal_conductivity_W_per_m_K": 1.2}, "ground_state": {"method": "r²SCAN", "program": "dft", "energy_above_hull_meV_per_atom": 0, "magnetic_order": "none"}, "run_times": {"this_property": ["r²SCAN relaxation in a fixed cell for the elastic constants, 7 runs (44 atoms, 36 k-points): from 10 s (1 step) to 33 s (5 steps) on 16 vCPUs, summing to 2.4 min."]}}